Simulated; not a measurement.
{"material": "amorphous B₆₃Si₁₉Al₁₈ oxide", "family": "silicate glasses and oxynitrides", "design": {"base": "B", "second": "Si", "second_percent": 19, "third": "Al", "third_percent": 18, "fourth": null, "fourth_percent": 0, "nitrogen": 0}, "nominal_atomic_percent": {"Al": 6.94, "B": 24.28, "O": 61.46, "Si": 7.32}, "method": "One cell of this glass, which learned potentials quenched from the melt and DFT then relaxed. One cell's values scatter about the glass's. Springs kept the hot anions from pairing. So fast a quench leaves more disorder than a real glass has, and the composition may really crystallise or unmix. VASP then calculated the cells in r²SCAN+rVV10 at one k-point, without spin. A cell counts as relaxed if no force is over 0.15 eV/Å. A learned potential proposes how the ions follow a strain or a field, and directions in which it slides are pinned. That can leave one cell's modulus a fifth too high. The moduli are Voigt's averages, an upper bound. Neighbours are counted within 1.32 times the cation's usual distance to its three nearest anions, and their means are over the cations. The mean bond length averages each kind of bond's median. The formation energy is from the elements' crystals and molecules, whose runs had their own cutoff and k-meshes, with no correction. The electrons' responses are plain r²SCAN's. The spectrum is of independent electrons on a finer mesh, with the empty bands raised by HSE06's shift. Tauc's line is fitted where α is 30,000 to 200,000 per cm, and no gap is given where it ends well below the cells' lowest transitions. The index is at 633 nm, from ε∞ in a finite field, with that spectrum's dispersion.", "check_against_measurements": {"summary": "Against measurements on dense films and bulk glasses of oxides and oxynitrides, this method's mean error, and its root-mean-square error in a change, were: density 1% low and 5% (45 cases); Young's modulus 18% low and 21% (29 cases); index 1% high and 3% (34 cases); dielectric constant κ 3% low and 37% (76 cases); Tauc gap 13% low and 23% (31 cases, and 1 with no value). Over amorphous materials of all sorts, they were 1% high and 2% for 50 bond lengths, and 1% high and 13% for 53 coordination numbers. No formation energy or thermal conductivity was compared.", "properties": {"density": {"bar": "met", "least_change_taken_as_resolved": "12%"}, "Young's modulus": {"bar": "missed, with an error in a change of 21% (23% among films), against a bar of 11% and 64% for predicting no change", "least_change_taken_as_resolved": "26%"}, "refractive index": {"bar": "missed, with an error in a change of 4.1% among films, against a bar of 3.5% and 19% for predicting no change", "least_change_taken_as_resolved": "7%"}, "dielectric constant κ": {"bar": "missed, with an error in a change of 37% (45% among films), against a bar of 15% and 90% for predicting no change", "least_change_taken_as_resolved": "57%"}, "Tauc gap": {"bar": "missed, with an error in a change of 23%, against a bar of 9% and 39% for predicting no change", "least_change_taken_as_resolved": "26%"}, "mean bond length": {"bar": "missed, with an error in a change of 2.7% among films, against a bar of 2% and 22% for predicting no change", "least_change_taken_as_resolved": "4%"}, "mean coordination number": {"bar": "missed, with an error in a change of 13% (15% among films), against a bar of 10% and 69% for predicting no change", "least_change_taken_as_resolved": "17%"}}}, "atoms_in_the_cell": {"Al": 7, "B": 23, "O": 59, "Si": 7}, "density_g_per_cm3": 2.015, "youngs_modulus_gpa": 38.345, "mean_coordination": 3.405, "mean_bond_length_angstrom": 1.509, "formation_energy_ev_per_atom": -2.699, "static_dielectric_constant": 3.937, "refractive_index": 1.472, "tauc_gap_ev": 7.44, "bulk_modulus_gpa": 23.641, "shear_modulus_gpa": 15.592, "electronic_dielectric_constant": 2.144, "hse06_gap_between_levels_at_gamma_ev": 6.847, "failures": [], "structure_from_the_learned_potential": {"cubic_cell_side_angstrom": 10.885, "positions_angstrom": {"Al": [[8.372, 0.829, 6.648], [8.963, 7.181, 9.124], [5.859, 10.24, 4.257], [6.133, 8.958, 9.449], [5.578, 6.413, 5.032], [0.171, 2.686, 1.975], [3.08, 3.384, 2.438]], "B": [[10.384, 2.33, 6.889], [6.097, 6.007, 2.23], [1.524, 4.77, 0.582], [6.562, 1.998, 4.577], [1.093, 10.373, 10.591], [8.186, 6.792, 1.106], [8.122, 9.923, 2.856], [0.743, 8.512, 9.204], [7.874, 9.226, 7.528], [5.098, 1.554, 2.47], [7.369, 10.315, 0.549], [2.105, 0.785, 1.432], [9.621, 7.517, 3.15], [4.126, 5.38, 0.674], [1.941, 1.467, 7.187], [8.433, 8.727, 5.033], [0.561, 6.316, 3.966], [4.289, 7.903, 0.193], [0.079, 10.857, 6.285], [2.333, 10.069, 6.47], [7.225, 4.184, 5.23], [2.173, 6.75, 10.307], [2.702, 3.949, 7.417]], "O": [[4.825, 4.776, 10.521], [5.461, 7.757, 10.53], [4.688, 2.803, 2.393], [8.195, 8.591, 6.347], [1.86, 6.396, 4.313], [9.36, 7.98, 4.432], [7.71, 10.531, 7.69], [7.612, 9.569, 4.154], [7.142, 10.144, 1.949], [8.648, 7.517, 2.223], [4.758, 0.576, 1.596], [6.383, 6.308, 3.512], [0.491, 4.13, 1.086], [5.063, 9.218, 8.16], [4.7, 9.437, 3.266], [8.669, 10.484, 0.165], [10.625, 5.427, 4.602], [5.883, 1.156, 3.619], [2.85, 4.564, 1.075], [2.15, 4.67, 6.423], [4.193, 5.469, 5.098], [6.34, 3.949, 8.359], [9.727, 10.865, 5.866], [0.266, 9.828, 0.673], [4.787, 5.712, 1.855], [7.693, 8.412, 8.657], [1.916, 2.07, 1.946], [5.338, 10.468, 5.849], [1.902, 7.816, 9.561], [0.017, 7.071, 2.956], [1.008, 9.907, 6.126], [6.77, 5.272, 6.028], [0.53, 1.211, 6.997], [3.617, 4.464, 8.273], [1.359, 5.688, 10.464], [7.419, 1.329, 5.313], [8.434, 5.837, 8.114], [5.684, 6.202, 8.285], [3.166, 9.043, 6.371], [7.077, 6.008, 1.263], [3.753, 8.984, 0.814], [3.402, 6.735, 0.131], [2.421, 3.889, 3.92], [10.496, 7.956, 8.807], [6.384, 10.249, 10.571], [5.506, 7.922, 5.81], [8.762, 6.968, 10.809], [8.527, 4.019, 5.077], [2.496, 10.691, 2.296], [2.296, 2.65, 7.672], [0.991, 9.9, 9.319], [10.803, 3.283, 6.067], [1.897, 0.542, 0.086], [10.262, 1.379, 1.224], [2.756, 0.448, 6.892], [10.345, 2.997, 3.494], [9.219, 2.126, 7.455], [9.427, 10.184, 2.673], [6.304, 3.332, 4.676]], "Si": [[9.898, 10.723, 1.182], [3.984, 10.056, 1.996], [2.676, 5.115, 4.939], [5.034, 4.814, 8.94], [10.103, 3.93, 4.747], [6.986, 5.351, 7.723], [4.801, 9.142, 6.601]]}}, "structure_relaxed_by_dft": {"cubic_cell_side_angstrom": 10.914, "positions_angstrom": {"Al": [[8.231, 0.754, 6.595], [8.991, 7.086, 9.081], [5.662, 9.485, 4.398], [6.261, 8.929, 9.387], [5.643, 6.379, 5.058], [0.496, 2.89, 2.466], [3.42, 3.347, 2.163]], "B": [[10.222, 2.34, 7.175], [6.141, 6.096, 2.174], [1.583, 4.969, 0.847], [6.637, 2.017, 4.384], [0.583, 10.586, 10.631], [8.317, 6.806, 1.082], [7.942, 9.837, 2.78], [0.598, 8.533, 9.274], [7.856, 9.059, 7.372], [5.377, 1.53, 2.217], [7.282, 10.554, 0.55], [2.046, 0.838, 1.326], [9.823, 7.498, 3.153], [4.192, 5.478, 0.532], [1.784, 1.412, 7.396], [8.453, 8.655, 4.912], [0.659, 6.229, 4.159], [4.38, 7.967, 0.047], [10.863, 0.001, 6.296], [2.176, 10.055, 6.628], [7.398, 4.178, 5.077], [2.121, 6.912, 10.46], [2.696, 3.738, 7.416]], "O": [[4.876, 4.896, 10.378], [5.58, 7.761, 10.484], [4.99, 2.765, 1.886], [8.178, 8.393, 6.208], [1.989, 6.061, 4.293], [9.544, 8.155, 4.34], [7.574, 10.348, 7.467], [7.468, 9.321, 4.06], [7.134, 9.715, 1.708], [8.892, 7.447, 2.191], [4.955, 0.458, 1.455], [6.325, 6.428, 3.485], [0.673, 4.361, 1.579], [5.095, 9.122, 8.141], [4.596, 9.301, 3.094], [8.154, 0.705, 0.695], [10.697, 5.638, 5.051], [6.134, 1.234, 3.349], [2.969, 4.628, 0.961], [2.26, 4.122, 6.198], [4.277, 5.483, 5.408], [6.305, 3.914, 8.24], [9.645, 10.903, 5.834], [10.457, 10.34, 0.568], [4.861, 5.796, 1.728], [7.736, 8.289, 8.538], [2.088, 2.129, 1.871], [5.11, 10.452, 5.723], [1.808, 7.96, 9.7], [0.155, 6.936, 3.095], [0.884, 9.949, 6.177], [6.939, 5.278, 5.914], [0.392, 1.247, 7.033], [3.58, 4.439, 8.174], [1.263, 5.947, 10.851], [7.294, 1.409, 5.356], [8.458, 5.71, 8.122], [5.699, 6.181, 8.069], [3.021, 9.019, 6.522], [7.179, 6.064, 1.28], [3.846, 9.09, 0.574], [3.464, 6.819, 0.012], [3.05, 3.758, 3.756], [10.516, 7.843, 8.735], [6.69, 10.287, 10.326], [5.398, 8.059, 5.581], [8.824, 6.981, 10.778], [8.705, 3.961, 4.981], [2.551, 10.734, 2.079], [2.188, 2.56, 7.949], [0.628, 9.926, 9.432], [10.592, 3.538, 6.71], [1.524, 0.619, 0.078], [10.306, 1.758, 1.848], [2.585, 0.352, 7.179], [0.151, 3.171, 4.127], [9.058, 1.928, 7.6], [9.122, 10.479, 2.811], [6.474, 3.412, 4.44]], "Si": [[9.549, 0.438, 1.476], [4.036, 10.085, 1.832], [2.924, 4.863, 4.896], [5.012, 4.824, 8.792], [10.314, 4.084, 5.194], [7.024, 5.278, 7.627], [4.653, 9.199, 6.642]]}}, "run_times": ["melt and quench on the learned potential PET-MAD-S 1.6 (with VASP's single points, to correct its pressure), 6 runs (96 to 104 atoms): 7,959 to 12,277 s each on 4 vCPUs (AMD EPYC).", "r²SCAN+rVV10 relaxation in VASP, 6 runs (96 to 104 atoms): 219 to 1,748 s each on 16 vCPUs (AMD EPYC, Intel Xeon).", "r²SCAN response to a field in VASP, 4 runs (96 to 104 atoms): 715 to 1,468 s each on 16 vCPUs (AMD EPYC, Intel Xeon).", "r²SCAN response to a field in VASP (again, by damped steps, as the Born charges had missed their sum rule), 3 runs (96 to 104 atoms): 1,611 to 2,609 s each on 16 vCPUs (AMD EPYC).", "r²SCAN+rVV10 force constants in VASP, 4 runs (96 to 104 atoms): 628 to 853 s each on 16 vCPUs (AMD EPYC).", "r²SCAN+rVV10 elastic constants in VASP, with no result, 2 runs: 891 to 1,021 s each on 16 vCPUs (AMD EPYC).", "HSE06 levels in VASP, 4 runs (96 to 104 atoms): 135 to 267 s each on 16 vCPUs (AMD EPYC).", "r²SCAN optical spectrum in VASP, 4 runs (96 to 104 atoms): 331 to 729 s each on 16 vCPUs (AMD EPYC, Intel Xeon).", "r²SCAN+rVV10 elastic constants in VASP, 4 runs (96 to 104 atoms): 930 to 1,489 s each on 16 vCPUs (AMD EPYC, Intel Xeon)."]}